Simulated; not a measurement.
{"formula": "Ti3Si2", "space_group": "P4/mbm", "property": "shifts of the vibrations at Γ with pressure", "method": {"name": "harmonic modes at Γ, from force constants by perturbation theory in r²SCAN, in cells with 2% less and more volume, with the shape and atoms relaxed", "program": "The DFT code, with our own scripts for the modes and their slopes", "known_error": "In our only test on a metal, Sb, the slope was nearly twice the measured one, while in 14 insulators without moments, half of 62 measured slopes, all under 10 cm⁻¹ per GPa, were met within 0.4."}, "notes": ["A Grüneisen parameter is −d ln ν/d ln V, and a slope is that times the frequency over the bulk modulus, both at zero pressure and 0 K.", "In our tests, two codes' Grüneisen parameters differed by up to 0.15 for lines above 170 cm⁻¹, and mostly by up to 0.4 for those from 90 to 150, and none under 90 was compared. For a line near 90 cm⁻¹ that pressure softens fast, they were −5.9 and −4.4.", "In our tests on 20 non-magnetic metals in r²SCAN, 1.5 times the k-points along each axis changed the highest line's Grüneisen parameter by 3% or less in 18, and by 10 and 14% in the other two.", "The k-points can move a metal's low modes far: in our tests a denser mesh raised one by half in one metal, and made a large imaginary one real in another."], "caution": "Some of these results are doubtful; see the notes after them.", "values": {"highest_mode_slope_cm-1_per_GPa": 5.6, "highest_mode_gruneisen_parameter": 1.82, "least_gruneisen_parameter_of_modes_from_50_cm-1": 0.82, "modes": [{"frequency_cm-1": 161, "symmetry": "A1u", "allowed_in": "neither Raman nor infrared", "gruneisen_parameter": 0.9, "slope_cm-1_per_GPa": 1.0, "kinetic_energy_and_motion": "Ti 100%"}, {"frequency_cm-1": 191, "symmetry": "B1g", "allowed_in": "Raman", "gruneisen_parameter": 0.94, "slope_cm-1_per_GPa": 1.2, "kinetic_energy_and_motion": "Ti 88%"}, {"frequency_cm-1": 198, "symmetry": "A2u", "allowed_in": "infrared", "gruneisen_parameter": 0.82, "slope_cm-1_per_GPa": 1.1, "kinetic_energy_and_motion": "Ti 90%"}, {"frequency_cm-1": 199, "symmetry": "A2g", "allowed_in": "neither Raman nor infrared", "gruneisen_parameter": 0.96, "slope_cm-1_per_GPa": 1.3, "kinetic_energy_and_motion": "Ti 89%"}, {"frequency_cm-1": 208, "symmetry": "Eu", "allowed_in": "infrared", "gruneisen_parameter": 1.31, "slope_cm-1_per_GPa": 1.8, "kinetic_energy_and_motion": "Ti 82%, Si 18%"}, {"frequency_cm-1": 226, "symmetry": "A1g", "allowed_in": "Raman", "gruneisen_parameter": 1.69, "slope_cm-1_per_GPa": 2.6, "kinetic_energy_and_motion": "Ti 86%"}, {"frequency_cm-1": 234, "symmetry": "Eg", "allowed_in": "Raman", "gruneisen_parameter": 1.5, "slope_cm-1_per_GPa": 2.4, "kinetic_energy_and_motion": "Ti 66%, Si 34%"}, {"frequency_cm-1": 247, "symmetry": "Eu", "allowed_in": "infrared", "gruneisen_parameter": 1.43, "slope_cm-1_per_GPa": 2.4, "kinetic_energy_and_motion": "Ti 82%, Si 18%"}, {"frequency_cm-1": 279, "symmetry": "B1u", "allowed_in": "neither Raman nor infrared", "gruneisen_parameter": 1.74, "slope_cm-1_per_GPa": 3.2, "kinetic_energy_and_motion": "Ti 87%"}, {"frequency_cm-1": 280, "symmetry": "Eu", "allowed_in": "infrared", "gruneisen_parameter": 1.5, "slope_cm-1_per_GPa": 2.8, "kinetic_energy_and_motion": "Ti 99%"}, {"frequency_cm-1": 286, "symmetry": "B2g", "allowed_in": "Raman", "gruneisen_parameter": 1.52, "slope_cm-1_per_GPa": 2.9, "kinetic_energy_and_motion": "Ti 100%"}, {"frequency_cm-1": 320, "symmetry": "B1u", "allowed_in": "neither Raman nor infrared", "gruneisen_parameter": 1.38, "slope_cm-1_per_GPa": 2.9, "kinetic_energy_and_motion": "Si 87%; stretches Ti–Si"}, {"frequency_cm-1": 336, "symmetry": "B1g", "allowed_in": "Raman", "gruneisen_parameter": 1.26, "slope_cm-1_per_GPa": 2.8, "kinetic_energy_and_motion": "Si 88%; stretches Ti–Si"}, {"frequency_cm-1": 345, "symmetry": "Eg", "allowed_in": "Raman", "gruneisen_parameter": 1.42, "slope_cm-1_per_GPa": 3.3, "kinetic_energy_and_motion": "Si 66%, Ti 34%; stretches Ti–Si"}, {"frequency_cm-1": 350, "symmetry": "A2g", "allowed_in": "neither Raman nor infrared", "gruneisen_parameter": 1.24, "slope_cm-1_per_GPa": 2.9, "kinetic_energy_and_motion": "Si 89%; stretches Ti–Si"}, {"frequency_cm-1": 370, "symmetry": "Eu", "allowed_in": "infrared", "gruneisen_parameter": 1.52, "slope_cm-1_per_GPa": 3.8, "kinetic_energy_and_motion": "Si 70%, Ti 30%; stretches Ti–Si"}, {"frequency_cm-1": 374, "symmetry": "Eu", "allowed_in": "infrared", "gruneisen_parameter": 1.68, "slope_cm-1_per_GPa": 4.2, "kinetic_energy_and_motion": "Si 65%, Ti 35%; stretches Ti–Si"}, {"frequency_cm-1": 382, "symmetry": "A2u", "allowed_in": "infrared", "gruneisen_parameter": 1.54, "slope_cm-1_per_GPa": 4.0, "kinetic_energy_and_motion": "Si 62%, Ti 38%; stretches Ti–Si"}, {"frequency_cm-1": 455, "symmetry": "B2g", "allowed_in": "Raman", "gruneisen_parameter": 1.42, "slope_cm-1_per_GPa": 4.3, "kinetic_energy_and_motion": "Si 100%; stretches Ti–Si and Si–Si"}, {"frequency_cm-1": 460, "symmetry": "A1g", "allowed_in": "Raman", "gruneisen_parameter": 1.82, "slope_cm-1_per_GPa": 5.6, "kinetic_energy_and_motion": "Si 86%; stretches Ti–Si"}], "bulk_modulus_GPa": 149, "percent_change_of_axes_for_1_percent_of_volume": {"a": 0.26, "c": 0.49}}, "structure": {"cell": {"a": 6.669, "c": 3.403}, "sites": [["Ti", "2a", 0, 0, 0], ["Ti", "4h", 0.1722, 0.6722, 0.5], ["Si", "4g", 0.3734, 0.8734, 0]], "relaxed_in": "r²SCAN", "starting_structure": "a calculated one from the Open Quantum Materials Database"}, "ground_state": {"method": "r²SCAN", "program": "dft", "energy_above_hull_meV_per_atom": 13, "magnetic_order": "none"}, "notes_on_the_results": {"notes": ["If it's really a metal, free electrons largely hide the infrared lines.", "A separate calculation of its harmonic spectrum, by frozen waves, found no imaginary mode at its own wavevectors."]}, "run_times": {"this_property": ["r²SCAN relaxation in a fixed cell, 7 runs (10 atoms, 576 k-points): from 7 s (1 step) to 14 s (3 steps) on 16 vCPUs, summing to 71 s.", "r²SCAN DFPT Γ-point phonons with their ground state, 3 runs (10 atoms, 576 k-points): 7.2 to 8.2 min each on 16 vCPUs (Intel Xeon), summing to 23 min.", "Together these used 6.4 vCPU-hours."]}}